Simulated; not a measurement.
{"formula": "SrBi2O3(TeO3)", "space_group": "R3", "property": "lattice thermal conductivity", "of": {"temperature_K": 300}, "method": {"name": "the phonons' Boltzmann equation with three-phonon, four-phonon and isotope scattering, and wave-like tunnelling between branches, on forces from r²SCAN", "program": "The DFT code, phono3py 4.13 and FourPhonon 1.3, with our own scripts for the force constants", "known_error": "In our tests near 300 K, some in PBEsol, crystals that were too anharmonic for this method or had imaginary modes came out at 0.3 to 4 times the measured value."}, "notes": ["The crystal is taken as perfectly ordered, and any mixing of its elements on one kind of site, as in a solid solution, would usually lower the conductivity, and greatly if their masses differ widely.", "An element's sites are numbered in the order in which the structure lists them.", "Wavevectors q are in the reciprocal axes of the conventional cell.", "The vibrations are calculated without spin–orbit coupling, which can shift them with such heavy atoms.", "The remaining notes are on the crystal's structure and ground state.", "With spin–orbit coupling a gap in r²SCAN is usually too narrow, so it needn't be nearer the real one than the gap without."], "caution": "Some of these results are doubtful; see the notes after them.", "structure": {"cell": {"a": 6.226, "c": 15.644}, "sites": [["Sr", "3a", 0, 0, 0], ["Bi", "3a", 0, 0, 0.2135], ["Bi", "3a", 0, 0, 0.745], ["Te", "3a", 0, 0, 0.5321], ["O", "9b", 0.0258, 0.7615, 0.6013], ["O", "9b", 0.0917, 0.3713, 0.7925]], "relaxed_in": "r²SCAN", "starting_structure": "a calculated one from the Alexandria database"}, "values": {"conductivity_W_per_m_K": null}, "ground_state": {"method": "r²SCAN", "program": "dft", "energy_above_hull_meV_per_atom": 106, "magnetic_order": "none"}, "notes_on_the_results": {"notes": ["The conductivity isn't settled, since at 300 K the calculated widths of its phonons are on average 9.1% of their frequencies, and we trust this perturbation theory only up to 8%. The fitted force constants give no imaginary phonon.", "The solution itself came to 1.37 W/(m K), as a mean over directions. That and the figures below may be far off, and count as no values. In our tests, crystals that were too anharmonic mostly came out at 0.4 to 0.9 times their measured conductivities, but CuI at 4 times. The force constants were fitted to the forces in 142 randomly displaced supercells, with Born charges found by perturbation theory with r²SCAN.", "By direction, the solution came to 1.55 W/(m K) in the plane of a and b, and 1.01 along c.", "The heat capacity is 2.02 MJ/(m³ K). In displacements as large as classical thermal motion's, the cubic forces are 17% of the harmonic ones. The strongest bonds set that figure, which says little of a loosely held atom. Over all the modes, most of which carry little heat, the phonons' widths are on average 9.1% of their frequencies. Four-phonon collisions make 10% of the scattering of those that carry the heat.", "Half of the heat is carried by phonons below 33 cm⁻¹, and nine tenths below 145, in a spectrum that reaches 716. Half is carried by free paths of over 8.7 nm, in modes that hold 1.0% of the heat capacity. Half is carried by phonons that are faster than 2.0 km/s, and half by those that live longer than 4.0 ps. These medians follow whichever modes still carry the heat, so more scattering can raise them.", "By frequency, in steps of 50 cm⁻¹ from zero, the shares of the heat are 72, 13, 5, 2, 1, 1 and 1%, with 5% above 350. By branch, counted from the lowest at each wavevector, the first 6 carry 20, 34, 24, 3, 2 and 2%, and the other 24 together 16%.", "These are the 8 modes with the largest shares of the heat on this mesh of 729 wavevectors, each with its number of equivalent wavevectors, its frequency, speed and lifetime, and their joint share: branch 2 at q = (1/9, 0, 0), ×6, 15 cm⁻¹, 2.3 km/s, 33 ps, 6.8%; branch 3 at q = (1/9, 0, 0), ×6, 25 cm⁻¹, 3.6 km/s, 13 ps, 6.5%; branch 3 at q = (1/9, 0, 1/3), ×6, 30 cm⁻¹, 3.2 km/s, 8.7 ps, 3.2%; branch 1 at q = (1/9, 0, 0), ×6, 9 cm⁻¹, 1.8 km/s, 22 ps, 2.8%; branch 3 at q = (0, 1/9, 1/3), ×6, 33 cm⁻¹, 3.4 km/s, 6.5 ps, 2.6%; branch 2 at q = (0, 0, 1/3), ×2, 14 cm⁻¹, 2.0 km/s, 38 ps, 2.2%; branch 2 at q = (1/9, 0, 1/3), ×6, 19 cm⁻¹, 2.6 km/s, 9.3 ps, 2.2%; branch 1 at q = (0, 0, 1/3), ×2, 14 cm⁻¹, 1.9 km/s, 28 ps, 1.5%. The modes nearest Γ also stand for the longer waves that the mesh misses, so their shares, and those of the lowest frequencies, depend on the mesh.", "It would be 8% higher without four-phonon scattering, the same with one isotope of each element, and the same by relaxation times, which treat every collision as resisting the flow. Tunnelling between modes gives 37% of it, or 0.50 W/(m K), which is left out of the shares of the heat above. Our own correction for the longest sound waves, which phono3py's mesh samples poorly, gives 9% of the conductivity. In grains of 100 nm, whose walls scatter every phonon, it is 1.23 W/(m K), or 90% as much. That includes 0.50 W/(m K) of tunnelling, which was calculated again with the walls' scattering added to the modes' widths. Of the heat in those grains, tunnelling aside, half is carried below 38 cm⁻¹ and nine tenths below 174, and the lowest three branches carry 73%. With tunnelling, the conductivity within such a grain is 1.39 W/(m K) along a, 1.39 along b and 0.91 along c. Tunnelling isn't calculated again for the mean values without four-phonon scattering and with one isotope of each element, but is held at 0.50 W/(m K).", "By the fitted force constants, the lowest optical mode at Γ is 89 cm⁻¹, moving the atoms mostly perpendicular to c, with 47% of its kinetic energy on Bi (30% on Bi2 and 17% on Bi1), 23% on Te and 22% on O (20% on O1); and the lowest mode of the waves that double the cell, at q = (0, 1/2, 1), is 29 cm⁻¹, with 34% of its kinetic energy on O (20% on O1 and 14% on O2), 31% on Bi (25% on Bi1), 20% on Te and 15% on Sr. Under 40 cm⁻¹ the fit can be off by tens of cm⁻¹, and can hide a weak instability. A mode can be low because its atoms are heavy, so these shares needn't show which atom is held most loosely.", "At 300 K its phonons are strongly damped. Heat then also shifts their frequencies, which is left out, and can change the value by a third or more.", "A separate calculation of its harmonic spectrum, by frozen waves, found no imaginary mode at its own wavevectors.", "The remaining notes are on the crystal's structure and ground state.", "Without spin–orbit coupling, a wide gap in r²SCAN of an oxide of Bi is typically within about 10% of the measured edge of absorption."]}, "run_times": {"this_property": ["Drawing of randomly displaced supercells: 2 s on 4 vCPUs (Intel Xeon).", "r²SCAN single point, 134 runs: from 6 s (30 atoms, 4 k-points) to 28 s (40 atoms, 2×2×2 k-mesh) on 4 vCPUs, summing to 36 min.", "r²SCAN single point, 12 runs (50 atoms): from 6 s (2×2×2 k-mesh) to 13 s (12 k-points) on 16 vCPUs (AMD EPYC), summing to 2.0 min.", "r²SCAN DFPT permittivity and Born charges with their ground state (10 atoms, 4×4×4 k-mesh, further k-points of its own for the field's response): 9 s on 16 vCPUs (AMD EPYC).", "phono3py and FourPhonon, phonon Boltzmann transport with three-phonon scattering and randomly sampled four-phonon processes, after a fit of force constants to given forces (10 atoms, 729 three-phonon q-points): 4.0 min on 16 vCPUs (AMD EPYC).", "Together these used 4.0 vCPU-hours."]}}